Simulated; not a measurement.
{"molecule": "SiH2FCl", "what": "The cross section and rate for the ionisation of chlorofluorosilane by electrons, with its polarisability, in the gas", "formula": "H2ClFSi", "about": "Each species is calculated as one molecule in vacuum, in its lowest form found. Molecules are chosen to fill series, and some have never been made.", "series": ["The ions of MH2FCl, in the gas", "The ions of SiFClX2, in the gas", "The ions of SiH2ClX, in the gas", "The ions of SiH2FX, in the gas", "The ions of SiHₙFCl, in the gas"], "method": {"structure": "The lowest form found of the neutral, a singlet, from starts that the learned potential OrbMol-v2 proposed. It was relaxed in ωB97X-D3(BJ), in PySCF.", "cross_section": "The binary-encounter-Bethe (BEB) model of Kim and Rudd (Phys. Rev. A 50, 3954), a formula with no fitted constant, on the binding and kinetic energies of Hartree–Fock orbitals from PySCF 2.15.1. Those are in def2-TZVP. The level with the largest share (96%) of the orbital that ωB97X-D3(BJ)'s ion lacks is moved to ωB97M-V's vertical ionisation energy, as is any that lies above that, and the others keep Hartree–Fock's energies, which are often too deep. The rates depend strongly on those levels, so they're rougher than the peak. It's the total over all the ions that a collision gives, but leaves out excitation followed by autoionisation. Orbitals of like energies are listed together. Atoms beyond Ne have that basis uncontracted, and SBKJC core potentials, after Huo and Kim (Chem. Phys. Lett. 319, 576). Ionisation from those cores is left out.", "on_G₀W₀'s_levels": "The same sum, on ωB97X-D3(BJ)'s orbitals in that basis, with their binding energies from PySCF's G₀W₀ (density-fitted, by analytic continuation), and with no level moved. Each estimates a band of the photoelectron spectrum, without spin–orbit coupling, though beyond about 20 eV a real band often breaks up into satellites. Levels that DFT puts deeper than 40 eV only keep DFT's energies, and are marked so. A level's make-up is Löwdin's, in the free atoms' orbitals.", "dipole_and_polarisability": "ωB97M-V without its VV10 term, in PySCF, with all electrons in x2c-TZVPPall and diffuse functions. The polarisability is the electronic part alone, from the dipole in small static fields."}, "checks_against_measurements": ["On 13 measured peak cross sections of main-group molecules (etchants, CO2 and halides of Si, Ga, Ge and Sn), BEB on Hartree–Fock's levels is off by a mean of 1.54 Å² (20.6%), and it misses the limits that were set beforehand (20% in values, 50% in their differences, and 85% of those with the right sign). Its mean signed error is -9.8%, and its largest is 3.71 Å². Its differences between related molecules are 38% off, and 10 of the 11 that are clearly not zero have the right sign. On those 13, BEB on G₀W₀'s levels is off by 22.7%, and misses the limits too. On 7 more (alcohols, oxides of nitrogen and C2H2), which are too few to judge, the two are off by 12.5% and 20.6%, or 16.1% and 19.5% with a rough value for SiMe4.", "The rates, and the cross sections away from the peak, aren't checked.", "On 240 measured photoelectron bands up to 20 eV, of 50 small closed-shell molecules with no metal (matched in order), G₀W₀ is off by a mean of 0.24 eV (1.6%) and at most 1.0 eV, which passes the limit of 3% that was set beforehand. On 58 measured first bands of closed shells, many with heavy atoms, G₀W₀ is off by a mean of 0.15 eV (1.3%) and at most 0.5 eV, which passes the limit of 3% that was set beforehand. Radicals' aren't checked.", "On 16 measured polarisabilities (of hydrides, halides, three metallocenes and OsO4), ωB97M-V is off by a mean of 0.31 Å³ (3.6%), which passes the limit of 6% that was set beforehand, as do its trends. Its mean signed error is -2.2%, and its largest is 0.93 Å³. Its differences between related molecules are 11% off, and 23 of the 23 that are clearly not zero have the right sign."], "vertical_ionisation_energy_eV": {"ωB97M-V": 11.92, "PBE0-D3(BJ)": 11.71, "r²SCAN-D4": 11.53, "B2GP-PLYP-D3(BJ)": 12.03, "CCSD(T)": 12.12}, "Hartree–Fock_orbitals_[binding_eV,kinetic_eV,electrons]": [[12.6, 22.7, 2, "moved to the ionisation energy"], [13.2, 24.0, 2], [14.6, 22.7, 2], [14.6, 26.4, 2], [17.8, 39.0, 2], [18.6, 75.0, 4], [21.3, 53.7, 2], [30.3, 14.3, 2], [43.6, 102.4, 2], [715.7, 1013.4, 2]], "BEB_cross_section_Å²": {"12 eV": 0.00795, "15 eV": 0.51, "20 eV": 2.01, "30 eV": 4.45, "50 eV": 6.55, "70 eV": 7.07, "100 eV": 6.98, "200 eV": 5.65, "500 eV": 3.37, "1000 eV": 2.05}, "its_peak": {"eV": 79, "Å²": 7.11}, "BEB_rate_coefficient_for_Maxwellian_electrons_m³_per_s": {"kT = 2 eV": {"value": 7.1e-17, "with_the_methods'_highest_and_lowest_ionisation_energies": [6.7e-17, 8.3e-17]}, "kT = 3 eV": {"value": 8.2e-16, "with_the_methods'_highest_and_lowest_ionisation_energies": [7.9e-16, 9e-16]}, "kT = 5 eV": {"value": 6.9e-15, "with_the_methods'_highest_and_lowest_ionisation_energies": [6.7e-15, 7.3e-15]}, "kT = 10 eV": {"value": 4.3e-14, "with_the_methods'_highest_and_lowest_ionisation_energies": [4.2e-14, 4.4e-14]}}, "on_G₀W₀'s_levels": {"G₀W₀_levels_[binding_eV,kinetic_eV,electrons,make-up]": [[12.2, 23.6, 2, "63% Cl 3p, 29% H 1s"], [12.7, 25.4, 2, "92% Cl 3p"], [13.9, 32.8, 4, "41% Cl 3p, 22% H 1s"], [16.6, 65.3, 4, "72% F 2p"], [16.7, 55.8, 2, "58% F 2p"], [19.5, 40.3, 2, "38% F 2p, 26% Si 3s"], [25.9, 14.4, 2, "81% Cl 3s"], [37.7, 102.5, 2, "86% F 2s"], [674.0, 1012.9, 2, "100% F 1s", "DFT's"]], "BEB_cross_section_Å²": {"15 eV": 0.588, "20 eV": 2.23, "30 eV": 4.85, "50 eV": 7.08, "70 eV": 7.64, "100 eV": 7.54, "200 eV": 6.09, "500 eV": 3.63, "1000 eV": 2.21}, "its_peak": {"eV": 78, "Å²": 7.68}, "BEB_rate_coefficient_for_Maxwellian_electrons_m³_per_s": {"kT = 2 eV": 7.7e-17, "kT = 3 eV": 9e-16, "kT = 5 eV": 7.6e-15, "kT = 10 eV": 4.7e-14}, "agreement": "Its first level, at 12.22 eV, is 2% above ωB97M-V's vertical ionisation energy. Its peak is 8% above that on Hartree–Fock's levels, and its rate at kT = 3 eV is 9% above theirs."}, "in_ωB97M-V": {"dipole_moment_D": 1.35, "mean_polarisability_Å³": 5.92}, "atoms_in_ωB97X-D3(BJ)_Å": "Si 0.000 0.000 0.000; H 0.360 -1.427 0.034; H 0.010 0.577 -1.354; F 1.047 0.803 0.895; Cl -1.856 0.232 0.803", "run_times": ["ωB97X-D3(BJ) relaxations of a neutral species, with its vibrations, and its single points in four functionals and with spin–orbit coupling, and its ions at that structure, its Hartree–Fock orbitals and its dipole in small fields, in PySCF (5 atoms): 83 s on 4 vCPUs (AMD EPYC).", "ωB97X-D3(BJ) single points of a neutral and its cation, with the neutral's Hartree–Fock orbitals and G0W0 levels, in PySCF (5 atoms): 13 s on 4 vCPUs (AMD EPYC)."]}